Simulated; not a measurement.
{"formula": "Zr6AlO", "space_group": "R-3", "property": "Bader charges", "method": {"name": "r²SCAN, with Bader's analysis of the density", "program": "our DFT code", "known_error": "In our tests on over 100 crystals, our DFT code's and VASP's mean charges of an element differed by 0.01 e in the median, and by about 0.3 e at most, in perchlorates, where our DFT code's match a calculation with all the electrons."}, "notes": ["A Bader charge is not an oxidation state: in a salt it's usually smaller, and in an alloy it also counts how the atoms share the space.", "Our own script averages the atoms' charges, and gives any maximum of the density on a bond between two like atoms of a non-metal or metalloid to those atoms.", "Electrons between the atoms, as in an electride, count as an atom's unless the density has a maximum there."], "structure": {"cell": {"a": 8.475, "c": 7.646}, "sites": [["Zr", "18f", 0.0732, 0.2522, 0.6625], ["Al", "3a", 0, 0, 0], ["O", "3b", 0, 0, 0.5]], "relaxed_in": "r²SCAN", "starting_structure": "a calculated one from the Alexandria database"}, "values": {"mean_charges_e": {"Zr": 0.44, "Al": -1.13, "O": -1.54}, "mean_basin_volumes_Å3": {"Zr": 20.5, "Al": 24.7, "O": 10.6}}, "ground_state": {"method": "r²SCAN", "program": "our DFT code", "energy_above_hull_meV_per_atom": 89, "magnetic_order": "none"}, "run_times": {"this_property": ["Our DFT code, r²SCAN single point with Bader charges (8 atoms, 540 k-points): 28 s on 4 vCPUs (AMD EPYC)."]}}